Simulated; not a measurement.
{"formula": "Nb3Ru3Pd2", "space_group": "Pmmm", "property": "relaxed structure and formation energy", "method": {"name": "r²SCAN", "program": "dft", "known_error": "On alloys and other crystals with few anions or none in our tests, it missed measured formation enthalpies by 0.05 eV per atom and volumes by 1.5% on average. Its competing phases and elements may have used any of our builds. Put on one zero, their energies agreed within 0.13 meV per atom in nine of ten, but about one magnetic run in fifty ended in another state."}, "notes": ["A learned potential took the relaxation's first steps, and DFT finished it. No distortion of lower symmetry was looked for, except any that an order of spins or orbitals brings, so the crystal may be unstable against one.", "The hull is built from a list of measured and predicted phases of these elements, in the same method. Most of those were relaxed by a learned potential and then loosely by DFT, which in a few left the potential's cell as it was.", "In our tests the cohesive energies of 22 transition metals missed by 0.4 eV per atom on average, and a compound carries its elements' errors in proportion.", "The states at the Fermi level are averaged over about 0.1 eV.", "A label such as Nb1 counts that element's sites, in the structure's order.", "The formation energy is relative to bcc Nb, hcp Ru and fcc Pd (ferromagnetic in r²SCAN, unlike the real metal; the moments lower that metal by about 10 meV per Pd atom).", "Our list of phases has no other structure of this formula, so none was compared."], "values": {"formation_energy_eV_per_atom": -0.249, "energy_above_hull_meV_per_atom": 99, "cohesive_energy_eV_per_atom": 6.05, "band_gap_eV": 0.0, "states_at_fermi_level_per_eV_per_atom": 0.78, "unenhanced_sommerfeld_coefficient_mJ_per_K2_per_mol_of_atoms": 1.84, "density_g_per_cm3": 10.76, "volume_Å3_per_atom": 15.33, "magnetic_order": "none", "dimensions_of_bonding": 3, "is_polar": false, "nearest_neighbours_Å": {"Nb–Ru": 2.66, "Ru–Pd": 2.76}, "neighbours": {"Nb1": "4 Ru at 2.77 Å, 4 Pd at 2.83 Å and 4 Nb at 2.95 Å [cuboctahedron]", "Nb2": "6 Ru (2 at 2.66, 2 at 2.68 and 2 at 2.93 Å), 4 Pd at 2.77 Å and 2 Nb at 2.95 Å [cuboctahedron]", "Ru1": "4 Nb at 2.68 Å, 4 Pd at 2.76 Å and 4 Ru at 2.77 Å [cuboctahedron]", "Ru2": "8 Nb (4 at 2.77 and 4 at 2.93 Å) and 4 Pd at 2.85 Å [cuboctahedron]", "Ru3": "4 Nb at 2.66 Å, 4 Ru at 2.77 Å and 4 Pd at 2.77 Å [cuboctahedron]", "Pd": "6 Ru (2 at 2.76, 2 at 2.77 and 2 at 2.85 Å) and 6 Nb (4 at 2.77 and 2 at 2.83 Å) [cuboctahedron]"}, "shortest_distances_of_other_pairs_Å": {"Pd–Pd": 3.89}, "lowest_mixture_of_other_formulas": [{"formula": "Nb3Ru5", "space_group": "Pbam", "share_of_atoms": 0.5, "formation_energy_eV_per_atom": -0.292, "structure_is_from": "our own calculations"}, {"formula": "NbPd2", "space_group": "Immm", "share_of_atoms": 0.375, "formation_energy_eV_per_atom": -0.436, "structure_is_from": "the Materials Project"}, {"formula": "NbRu", "space_group": "Immm", "share_of_atoms": 0.125, "formation_energy_eV_per_atom": -0.309, "structure_is_by_analogy": true}], "energy_above_that_mixture_meV_per_atom": 99}, "structure": {"cell": {"a": 3.886, "b": 3.936, "c": 8.02}, "sites": [["Nb", "1a", 0, 0, 0], ["Nb", "2r", 0, 0.5, 0.2733], ["Ru", "1c", 0, 0, 0.5], ["Ru", "1f", 0.5, 0.5, 0], ["Ru", "1h", 0.5, 0.5, 0.5], ["Pd", "2s", 0.5, 0, 0.2564]], "relaxed_in": "r²SCAN", "before_relaxation": {"source": "a calculated one from the Alexandria database", "space_group": "Pmmm", "cell": {"a": 3.92, "b": 3.966, "c": 8.082}, "sites": [["Nb", "1a", 0, 0, 0], ["Nb", "2r", 0, 0.5, 0.271], ["Ru", "1c", 0, 0, 0.5], ["Ru", "1f", 0.5, 0.5, 0], ["Ru", "1h", 0.5, 0.5, 0.5], ["Pd", "2s", 0.5, 0, 0.2565]]}}, "notes_on_the_results": {"notes": ["No lower state came from starting with parallel or opposed spins."]}, "run_times": {"relaxation_and_ground_state": ["The learned potential PET-MAD, first guess at the structure, which DFT may not use (8 atoms): 9 s on 4 vCPUs (AMD EPYC).", "r²SCAN single point, 18 runs (8 atoms): from 6 s (300 k-points, light settings) to 49 s (294 k-points, spin-polarised, light settings) on 4 vCPUs, summing to 7.3 min.", "r²SCAN single point, 5 runs (16 atoms, spin-polarised, light settings): from 8 s (150 k-points) to 20 s (160 k-points) on 16 vCPUs, summing to 74 s.", "r²SCAN relaxation (8 atoms, 294 k-points, 5 steps): 12 s on 16 vCPUs (Intel Xeon).", "r²SCAN single point with band energies (8 atoms, 392 k-points, bands at 324 k-points): 6 s on 16 vCPUs (AMD EPYC).", "Together these used 55 vCPU-minutes."]}}